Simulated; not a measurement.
{"formula": "K3BiO3", "space_group": "I-43m", "property": "piezoelectric response", "method": {"name": "r²SCAN, from the Berry phases and stresses of strained cells, the Born charges and the vibrations at Γ, at 0 K", "program": "dft", "known_error": "In our tests of r²SCAN on three crystals like wurtzite, d₃₃ was 2 to 20% from the measured one, and a soft crystal's coefficients, or those whose electrons' and atoms' parts largely cancel, can be much further off."}, "notes": ["The coefficients are the independent ones of one domain, in Voigt's notation, with x along a and y in the plane of a and b. e is for a held strain, and d for a free crystal. Both change sign in the inverted crystal.", "The values leave out spin–orbit coupling.", "The remaining notes are on the crystal's structure and ground state.", "With spin–orbit coupling a gap in r²SCAN is usually too narrow, so it needn't be nearer the real one than the gap without."], "caution": "Some of these results are doubtful; see the notes after them.", "values": {"largest_longitudinal_e_C_per_m2": 0.01, "largest_longitudinal_d_pC_per_N": 0.4, "largest_shear_d_pC_per_N": 0.8, "size_of_hydrostatic_d_pC_per_N": 0.0, "largest_longitudinal_g_mV_m_per_N": 7.5, "largest_thickness_coupling_k2_percent": 0.0, "largest_shear_thickness_coupling_k2_percent": 0.0, "largest_clamped_film_e31f_C_per_m2": 0.01, "largest_harvesting_figure_GPa": 0.0, "e_C_per_m2": {"e14": -0.01}, "d_pC_per_N": {"d14": -0.8}, "elastic_constants_GPa": {"C11": 54.9, "C12": 16.6, "C44": 14.0}}, "structure": {"cell": {"a": 10.69}, "sites": [["K", "24g", 0.1217, 0.1217, 0.3944], ["Bi", "8c", 0.3522, 0.3522, 0.3522], ["O", "24g", 0.1321, 0.1321, 0.6592]], "relaxed_in": "r²SCAN", "starting_structure": "a calculated one from the Materials Project"}, "ground_state": {"method": "r²SCAN", "program": "dft", "energy_above_hull_meV_per_atom": 0, "magnetic_order": "none"}, "notes_on_the_results": {"notes": ["The longitudinal e is largest in size along [111], at −0.01 C/m². Of that, +0.01 comes from the electrons with the atoms held, and −0.02 from the atoms' shifts.", "A plate's most nearly longitudinal thickness vibration has a coupling k² of under 0.1%, however the plate is cut. A shear thickness vibration's k² is under 0.1% in any cut.", "In a film that its substrate holds in the plane, the transverse coefficient e₃₁,f, which is the charge on its faces for a stretch in the plane, is up to 0.01 C/m² in size, with the film's normal along (x, y, z) = (0.41, 0.41, 0.81). The harvesting figure e₃₁,f²/ε is under 0.1 GPa.", "In size, the largest longitudinal d is 0.4 pC/N, along [111]. The largest voltage coefficient g of a plate with electrodes on its faces, which is d over the free crystal's permittivity, both along its normal, is 7.5 mV m/N, along [111]. The largest shear coefficient of any cut is 0.8 pC/N in size, with the field along [001], and the shear in the plane normal to the field. The crystal isn't polar, so an equal pressure on all sides gives no polarisation.", "No total e here reaches 0.1 C/m², and two programs' values can differ by 0.02 C/m², so e and the figures that follow from it are rough.", "The remaining notes are on the crystal's structure and ground state.", "Learned potentials relaxed some other structures of this formula and put them higher, and DFT didn't calculate them, so one may still be lower.", "Without spin–orbit coupling, a wide gap in r²SCAN of an oxide of Bi is typically within about 10% of the measured edge of absorption."]}, "run_times": {"this_property": ["r²SCAN DFPT Γ-point phonons, permittivity and Born charges with their ground state (28 atoms, 3×3×3 k-mesh, further k-points of its own for the field's response): 72 s on 16 vCPUs (AMD EPYC).", "r²SCAN single point with Berry-phase polarisation, 3 runs (28 atoms, 3×3×3 k-mesh): 22 to 35 s each on 4 vCPUs (AMD EPYC), summing to 92 s.", "Together these used 25 vCPU-minutes."]}}